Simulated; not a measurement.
{"formula": "Mg2C", "space_group": "Fm-3m", "property": "point defect", "of": {"defect": "Si on C's site"}, "method": {"name": "HSE06 supercell at one k-point, with the atoms held where r²SCAN left them after a search in PBEsol, and corrected for its size", "program": "VASP 6.6.1, with our DFT code for the band gap and the permittivities, and pydefect 0.10.1 for the correction", "known_error": "This sort of defect wasn't checked systematically, but donors' levels deeper than 0.1 eV were 0.3 eV from measured ones on average, and anion vacancies' 0.5 eV."}, "notes": ["An electron that might trap itself beside it wasn't sought. Only the nearest neighbours are listed, so longer bonds may be left out.", "The remaining notes are on the crystal's structure and ground state.", "The gap in r²SCAN is typically 20 to 30% too narrow, by our tests."], "structure": {"cell": {"a": 5.422}, "sites": [["Mg", "8c", 0.25, 0.25, 0.25], ["C", "4a", 0, 0, 0]], "relaxed_in": "r²SCAN", "starting_structure": "a calculated one from the Materials Cloud three-dimensional crystals database, as copied in the data set Massive Atomic Diversity"}, "values": {"host_band_gap_eV": 1.4, "stable_charges": [0], "transition_levels": []}, "ground_state": {"method": "r²SCAN", "program": "our DFT code", "energy_above_hull_meV_per_atom": 161, "magnetic_order": "none"}, "notes_on_the_results": {"notes": ["Charges from +4 to −2 were calculated, in a supercell of 60 atoms whose images lie 10.1 Å apart. There, at one mean-value k-point, away from Γ, VASP relaxed 22 defect structures with PBEsol, and then, with r²SCAN, the best at each charge that the defect held. A relaxation stops, often at its first step in the second functional, once it is predicted to gain under 4 meV more in the first or 8 meV in the second, and that gain is counted. One that runs out of steps may have up to 50 meV left. The size correction (after Kumagai and Oba) uses a static permittivity of 15.1.", "VASP then ran HSE06 on three of the defect's structures and on the perfect cell, with the atoms held. Those are the states that were stable in r²SCAN or might become so, and the hybrid hasn't tested any other charge. The valence-band top is the perfect cell's highest level, moved by r²SCAN's step from its k-point to the true top, and the gap of 1.4 eV is HSE06's by our DFT code.", "The defect is neutral at every Fermi level, with no level found in the gap. No positive state was found to be stable in the gap (though the crossing (+1/0) lies only 0.02 eV inside the valence band). No negative state was found to be stable in the gap.", "Counting from the valence-band top, the study from r²SCAN's energies, in the same gap, has (+1/0) at 0.15 eV. Not all of that study's levels are settled.", "At a charge of 0, it has 8 Mg at 2.50 Å, where C had 8 Mg at 2.35 Å."]}, "run_times": {"this_property": ["Our DFT code, r²SCAN single point (3 atoms, 6×6×6 k-mesh): 4 s on 4 vCPUs (AMD EPYC).", "Our DFT code, HSE06 single point with band energies, 2 runs (3 atoms, 7×7×7 k-mesh): 7 s (bands at 1 k-point) and 10 s (bands at 3 k-points) on 16 vCPUs (AMD EPYC).", "Our DFT code, r²SCAN single point with band energies (3 atoms, 432 k-points, bands at 4 k-points): 4 s on 4 vCPUs (AMD EPYC).", "Our DFT code, r²SCAN DFPT Γ-point phonons, permittivity and Born charges with their ground state (3 atoms, 7×7×7 k-mesh, further k-points of its own for the field's response): 9 s on 4 vCPUs (AMD EPYC).", "pydefect, finite-size charge corrections, 26 runs: 2 to 3 s each on 4 vCPUs, summing to 54 s.", "Its runs, timed or not, include those on the perfect crystal, and the semilocal search for the defect's structures."]}}